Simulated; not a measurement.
{"formula": "Zn3Ga2Al3", "space_group": "Cmcm", "property": "optical response and colour of a metal", "method": {"name": "r²SCAN", "program": "dft", "known_error": "In our tests on 21 metals, its reflectance near 633 nm missed the measured one by 4 percentage points in the median, but by 19 to 28 in copper, TiN and AuAl₂, and in an earlier test by 38 in VN."}, "notes": ["The spectrum is that of independent particles, without local fields or spin–orbit coupling. The free electrons' damping isn't calculated, but taken as 0.1 eV. The transitions between bands are smeared by 0.1 eV, and their lifetimes, which would smooth peaks and dips, are left out.", "A reflectance is a flat surface's at normal incidence, and the colour is that of its mirror reflection in daylight. They and ε are means over polarisations. The film is free-standing and has that mean ε, and the sunlight is AM1.5G. The sphere is far smaller than the wavelength, and a value for a range is a mean over photon energy. The dip is the lowest clear local minimum from 390 to 750 nm, and its place is only rough.", "The lowest plasmon is taken as the first energy at which ε₁ rises through zero with an ε₂ under 2, or under 5 if that zero is sharp. The strongest peak of energy loss can lie far higher. Over 8 eV ε₁ often grazes zero, so the plasmon can be many eV wide, and another zero could have counted. Its energy hasn't been tested against measurement."], "structure": {"cell": {"a": 3.866, "b": 11.755, "c": 11.794}, "sites": [["Zn", "4c", 0, 0.0841, 0.25], ["Zn", "8f", 0, 0.0741, 0.5949], ["Ga", "8f", 0, 0.2637, 0.0877], ["Al", "4c", 0, 0.7592, 0.25], ["Al", "8f", 0, 0.4169, 0.5846]], "relaxed_in": "r²SCAN", "starting_structure": "a calculated one from the Alexandria database"}, "values": {"unscreened_plasma_energy_of_free_electrons_eV": 8.03, "least_unscreened_plasma_energy_over_polarisations_eV": 6.87, "polarisation_of_plasmon_and_onset": "along a", "lowest_plasmon_eV": 13.94, "interband_onset_eV": null, "reflectance_percent": {"450 nm": 85, "550 nm": 84, "633 nm": 80, "650 nm": 80}, "permittivity_at_633_nm": {"ε1": -35, "ε2": 38}, "dip_in_reflectance": {"wavelength_nm": 670, "reflectance_percent": 79}, "interband_ε2": {"0.5 eV": 206, "0.75 eV": 121, "1 eV": 64, "1.25 eV": 44, "1.5 eV": 34, "2 eV": 36, "3 eV": 9.8, "5 eV": 1.8}, "plasmonic_quality_−ε1/ε2_at_633_nm": 0.92, "colour_CIELAB": {"L*": 93, "a*": -1, "b*": -1, "C*": 2}, "sunlight_absorbed_by_an_opaque_piece_percent": 15, "daylight_through_a_10_nm_film_percent": 8, "width_of_hyperbolic_range_eV": 0.0, "absorption_of_a_small_sphere_in_water_um2_per_um3": {"400 to 700 nm": 4.5, "700 to 1350 nm": 1.5}, "mean_interband_ε2_from_800_to_2500_nm": 83}, "ground_state": {"method": "r²SCAN", "program": "dft", "energy_above_hull_meV_per_atom": 100, "magnetic_order": "none"}, "notes_on_the_results": {"notes": ["The free electrons' plasma energy is 8.03 eV (9.0 along a, 6.9 along b and 8.0 along c). The plasmon is given for light polarised along a, where the crystal conducts best. With the transitions between bands, the lowest plasmon lies at 13.94 eV, where that polarisation's ε₁ rises through zero and ε₂, with the free electrons' part, is 0.29.", "For light polarised along a, the ε₂ of the transitions between bands is already over 1 at 0.3 eV, the lowest energy that is looked at, so no onset is given. A clear window, in which it stays under 1 just above the plasmon, is looked for only where the plasmon lies under 5 eV.", "At 633 nm, depending on the polarisation, it reflects 80% along a, 79% along b and 82% along c, a contrast of 3 points.", "The absorption of a small sphere of it in water has no strong, clear peak between 0.5 and 5 eV, but rises to 42 μm² per μm³ by 5 eV. The sphere's plasmon needs ε₁ near −3.5 and a small ε₂."]}, "run_times": {"this_property": ["r²SCAN single point with independent-particle optics (16 atoms, 216 k-points, 108-point k-mesh for the optics, 155 bands, k·p interpolation between the k-points): 4.5 min on 4 vCPUs (Intel Xeon)."]}}